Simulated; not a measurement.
{"formula": "CaSi2", "space_group": "R-3m", "property": "relaxed structure and formation energy", "method": {"name": "r²SCAN", "program": "dft", "known_error": "On alloys and other crystals with few anions or none in our tests, it missed measured formation enthalpies by 0.05 eV per atom and volumes by 1.5% on average."}, "notes": ["A learned potential took the relaxation's first steps, and DFT finished it. No distortion of lower symmetry was looked for, except any that an order of spins or orbitals brings, so the crystal may be unstable against one.", "The hull is built from a list of measured and predicted phases of these elements, in the same method. Most of those were relaxed by a learned potential and then loosely by DFT, which in a few left the potential's cell as it was.", "The states at the Fermi level are averaged over about 0.1 eV.", "The formation energy is relative to fcc Ca and diamond Si.", "The relaxed crystal is itself among the listed phases, one from the Materials Project."], "values": {"formation_energy_eV_per_atom": -0.43, "energy_above_hull_meV_per_atom": 0, "cohesive_energy_eV_per_atom": 4.24, "band_gap_eV": 0.0, "states_at_fermi_level_per_eV_per_atom": 0.22, "unenhanced_sommerfeld_coefficient_mJ_per_K2_per_mol_of_atoms": 0.52, "density_g_per_cm3": 2.38, "volume_Å3_per_atom": 22.41, "magnetic_order": "none", "dimensions_of_bonding": 3, "is_polar": false, "nearest_neighbours_Å": {"Si–Si": 2.41, "Ca–Si": 3.09}, "neighbours": {"Ca": "8 Si (6 at 3.09 and 2 at 3.12 Å) and 6 Ca at 3.84 Å", "Si": "3 Si at 2.41 Å and 4 Ca (3 at 3.09 and 1 at 3.12 Å)"}, "lowest_mixture_of_other_formulas": [{"formula": "Ca3Si4", "space_group": "P6_3/m", "share_of_atoms": 0.778, "formation_energy_eV_per_atom": -0.534, "structure_is_from": "the Materials Project"}, {"formula": "Si", "share_of_atoms": 0.222}], "energy_above_that_mixture_meV_per_atom": -15}, "measured": ["Measured: band gap 0 eV (3-layer polytype, metallic, no gap).", "Measured on CaSi2 (C12, R-3m): density 2.5 g/cm³.", "Measured on CaSi2 (C12, R-3m): formation enthalpy -151 kJ/mol (298 K).", "Measured on CaSi2 (6-layer polytype, R-3m): formation enthalpy -113.4 kJ/mol (powder, 298 K, Knudsen effusion mass spectrometry and microbalance).", "Measured on CaSi2 (P-3m1): volume 22.25 Å³/atom (diffraction)."], "structure": {"cell": {"a": 3.837, "c": 15.823}, "sites": [["Ca", "3a", 0, 0, 0], ["Si", "6c", 0, 0, 0.197]], "relaxed_in": "r²SCAN", "before_relaxation": {"source": "a calculated one from the Materials Project", "space_group": "R-3m", "cell": {"a": 3.838, "c": 15.836}, "sites": [["Ca", "3a", 0, 0, 0], ["Si", "6c", 0, 0, 0.1968]]}}, "notes_on_the_results": {"notes": ["Another structure of this formula, one from the Materials Project in space group R-3m too, lies 1 meV per atom below the crystal, which counts as a tie, and its volume is about 2% smaller.", "No moments survive from a start with parallel spins.", "Its electrons could fill whole bands, but these overlap the next by at least 0.85 eV."]}, "run_times": {"relaxation_and_ground_state": ["r²SCAN single point, 3 runs (3 atoms): from 3 s (196 k-points, spin-polarised) to 6 s (500 k-points, spin-polarised, light settings) on 4 vCPUs (AMD EPYC), summing to 12 s.", "r²SCAN relaxation (3 atoms, 675 k-points, 4 steps): 4 s on 4 vCPUs (AMD EPYC).", "r²SCAN relaxation (3 atoms, 4,000 k-points, 4 steps): 7 s on 16 vCPUs (AMD EPYC).", "r²SCAN single point with band energies (3 atoms, 700 k-points, bands at 396 k-points): 4 s on 4 vCPUs (AMD EPYC).", "Together these used 3.2 vCPU-minutes."]}}